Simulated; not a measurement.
{"formula": "CuMg2InS4", "space_group": "I-42m", "property": "point defect", "of": {"defect": "Mg on Cu's site"}, "method": {"name": "r²SCAN supercell at one k-point, searched from several starting structures in PBEsol, corrected for its size, and set against HSE06's band edges", "program": "VASP 6.6.1, with our DFT code for the band edges and the permittivity, and pydefect 0.10.1 for the correction"}, "notes": ["Charges from +1 to −3 were calculated, in a supercell of 48 atoms whose images lie 10.5 Å apart. There, at one mean-value k-point, away from Γ, VASP relaxed 17 defect structures with PBEsol, and then, with r²SCAN, the best at each charge that the defect held. A relaxation stops, often at its first step in the second functional, once it is predicted to gain under 4 meV more in the first or 8 meV in the second, and that gain is counted. One that runs out of steps may have up to 50 meV left. The size correction (after Kumagai and Oba) uses a static permittivity of 7.9 to 8.0 by axis.", "The remaining notes are on the crystal's structure and ground state.", "r²SCAN puts Cu's and Ag's filled d levels too high, so such a compound's gap is typically 0.6 to 1.1 eV too narrow, and can close."], "caution": "Some of these results are doubtful; see the notes after them.", "structure": {"cell": {"a": 5.609, "c": 11.159}, "sites": [["Cu", "2a", 0, 0, 0], ["Mg", "4d", 0, 0.5, 0.25], ["In", "2b", 0, 0, 0.5], ["S", "8i", 0.2385, 0.2385, 0.1223]], "relaxed_in": "r²SCAN", "starting_structure": "a calculated one, made by putting other elements into a structure from the Materials Project or the Crystallography Open Database and relaxing it with the learned potential PET-OMat"}, "values": {"host_band_gap_eV": 2.4, "stable_charges": [1, 0], "further_charges_may_be_stable": true, "transition_levels": [{"charges": "+1/0", "above_valence_band_eV": null, "below_conduction_band_eV": null}], "formation_energy_with_fermi_level_at_valence_band_top_eV": {"+1": -1.22, "0": null, "-1": 4.04}, "formation_energy_with_fermi_level_in_mid_gap_eV": -0.02, "growth_for_these_energies": {"favours_the_defect": "most", "chemical_potentials_from_elements_at_0_K_eV": {"Mg": -2.2, "Cu": 0.0}, "in_equilibrium_with": ["the phases into which the crystal would decompose, in its place", "elemental Cu", "solid CuInS₂ from the Materials Project", "solid MgIn₂S₄ from the Materials Project"]}, "opposite_growth": {"chemical_potentials_from_elements_at_0_K_eV": {"Mg": -2.75, "Cu": -0.04}, "in_equilibrium_with": ["the phases into which the crystal would decompose, in its place", "solid MgS from the Materials Project", "solid CuInS₂ from the Materials Project", "solid Cu₂InS₃ from Alexandria"], "adds_to_formation_energy_eV": 0.51}, "unpaired_electrons": {"+1": 0, "0": 1}}, "ground_state": {"method": "r²SCAN", "program": "our DFT code", "energy_above_hull_meV_per_atom": 28, "magnetic_order": "none"}, "notes_on_the_results": {"notes": ["Aligned by the mean electrostatic potential, HSE06's valence-band top lies 0.77 eV below r²SCAN's, and its conduction-band bottom 0.09 eV above r²SCAN's, whose gap is 1.54 eV with the supercell's settings. Unless it is said below, a deep level stays put while those edges move, so its depth changes by that edge's shift.", "It isn't known whether the defect can turn negative.", "At a charge of +1, it has 4 S at 2.43 Å, where Cu had 4 S at 2.33 Å. At a charge of 0 the defect has the localised electron. 38% of its orbital is on one In, with 45% in all on four S nearby. The In's 4 bonds to S, of 2.46 to 2.52 Å, lengthen by between 0.16 and 0.19 Å.", "At a charge of −1 it or the atoms near it can rearrange, but the best such structure that was found misses being stable by 0.53 eV where it comes nearest: it has 4 S at 2.40 to 2.51 Å, where Cu had 4 S at 2.33 Å, and one In atom has moved 0.8 Å towards the defect's site.", "These energies put the crystal 28 meV per atom above its competing phases of other formulas, which is within the functional's error, so it is taken as level with them, which narrows the chemical potentials' range or fixes them.", "At a charge of −3 at least one starting structure didn't settle, or rearranged the whole cell, and is left out.", "These further numbers aren't settled. The distortion that traps the electron costs 0.60 eV, so that its light would peak at 1.73 eV.", "At a charge of 0 the electron is loosely trapped. In our tests such ones came out up to 1.1 eV deeper than in HSE06, so that charge's energy and levels aren't settled.", "These numbers aren't settled, and are only for information. With the Fermi level at the valence-band top, the formation energy came out at 1.11 eV at a charge of 0. A localised carrier's energy is from an orbital of the distorted cell without it, and moves with its band edge from r²SCAN to HSE06. Counted from the valence-band top, the runs put the level (+1/0) at 2.33 eV.", "With the Fermi level at the valence-band top, the formation energy is 7.28 eV at a charge of −2 and 10.55 eV at −3. By these runs those charges are never stable, and in a larger cell the defect may not keep them.", "With the Fermi level less than 1.22 eV above the valence-band top its energy is below zero, so it would form until it had pushed the Fermi level back.", "Only the nearest neighbours are listed, so longer bonds may be left out. HSE06 often makes so wide a gap too narrow, by a few tenths of an eV or, in the widest, by over 2 eV, so levels may lie further from one edge or both than is given, and one just inside the true gap may be missed. The edges' error also passes into the formation energies of charged states, and of those with a shallow or localised carrier."], "on_the_method": {"known_error": "This sort of defect wasn't checked systematically, but donors' levels deeper than 0.1 eV were 0.4 eV from measured ones on average, and anion vacancies' 0.6 eV; formation energies were 0.5 eV off for Schottky and Frenkel pairs, nearly all in halides, and a like calculation of neutral oxygen vacancies was 0.8 eV off."}}, "run_times": {"this_property": ["Our DFT code, r²SCAN single point (8 atoms, 75 k-points): 8 s on 4 vCPUs (AMD EPYC).", "Our DFT code, HSE06 single point (8 atoms, 75 k-points): 22 s on 16 vCPUs (AMD EPYC).", "Our DFT code, r²SCAN single point with band energies (8 atoms, 5×5×5 k-mesh, bands at 4 k-points): 8 s on 4 vCPUs (AMD EPYC).", "Our DFT code, r²SCAN DFPT Γ-point phonons, permittivity and Born charges with their ground state (8 atoms, 5×5×5 k-mesh, further k-points of its own for the field's response): 29 s on 16 vCPUs (AMD EPYC).", "pydefect, finite-size charge corrections, 21 runs: 2 to 3 s each on 4 vCPUs (Intel Xeon), summing to 47 s.", "Its runs, timed or not, include those on the perfect crystal, and any on an element, but not those behind its hull of competing phases."]}}